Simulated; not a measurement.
{"formula": "Sc8C3NS4", "space_group": "R-3m", "property": "plasma frequency and Fermi velocity", "method": {"name": "r²SCAN", "program": "The DFT code and BoltzTraP2 26.3.1", "known_error": "In our tests on 28 metals, its plasma frequencies missed the measured ones by 13% in the median and were mostly too high, most of all in the magnets Fe and FeSn, at 1.7 and 2.6 times the measured."}, "notes": ["BoltzTraP2 interpolated the bands from 111 irreducible k-points. The sums over the Fermi surface are at 300 K, without spin–orbit coupling. The plasma frequency is Drude's, unscreened. All electrons are taken to have one mean free path λ, which isn't calculated. Correlations that make electrons heavier are left out."], "values": {"plasma_frequency_eV": 3.15, "rms_fermi_velocity_1e5_m_per_s": 6.18, "resistivity_times_mean_free_path_1e-16_ohm_m2": 30.9, "lowest_plasma_frequency_eV": 2.88, "highest_plasma_frequency_eV": 3.28, "resistivity_times_mean_free_path_along_best_axis_1e-16_ohm_m2": 29.1, "resistivity_times_mean_free_path_along_worst_axis_1e-16_ohm_m2": 35.1}, "structure": {"cell": {"a": 6.863, "c": 17.614}, "sites": [["Sc", "6c", 0, 0, 0.2367], ["Sc", "18h", 0.166, 0.834, 0.0979], ["C", "9d", 0.5, 0, 0.5], ["N", "3b", 0, 0, 0.5], ["S", "3a", 0, 0, 0], ["S", "9e", 0.5, 0, 0]], "relaxed_in": "r²SCAN", "starting_structure": "a calculated one from the Alexandria database"}, "ground_state": {"method": "r²SCAN", "program": "dft", "energy_above_hull_meV_per_atom": 1, "magnetic_order": "none"}, "notes_on_the_results": {"notes": ["The plasma frequency is 3.28 eV in the ab plane and 2.88 along c, with a root mean square of 3.15. On their own k-mesh, these sums have 0.15 states per eV and atom at the Fermi level.", "The resistivity times λ is 29.1 × 10⁻¹⁶ Ω m² in the ab plane and 35.1 along c, with a harmonic mean of 30.9."]}, "run_times": {"this_property": ["r²SCAN single point with band energies, 3 runs (16 atoms, 6×6×6 k-mesh): from 10 s (bands at 44 k-points) to 20 s (bands at 320 k-points) on 16 vCPUs (AMD EPYC), summing to 42 s.", "BoltzTraP2, band interpolation and Boltzmann transport, 2 runs (16 atoms, 3 bands): 4 s (44 irreducible k-points) and 4 s (111 irreducible k-points) on 4 vCPUs (AMD EPYC).", "Together these used 12 vCPU-minutes."]}}